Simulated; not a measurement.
{"formula": "Sr2GaAlSe5", "space_group": "Cmc2_1", "property": "point defect", "of": {"defect": "Se vacancy", "site": ["Se", "4a", 0, 0.2835, 0.0216]}, "method": {"name": "DD-RSH-CAM supercell at one k-point, with the atoms held where r²SCAN+rVV10 left them after a search in PBEsol, and corrected for its size", "program": "VASP 6.6.1, with our DFT code for the band gap and the permittivities, and pydefect 0.10.1 for the correction", "known_error": "Seven anion vacancies' levels were 0.2 eV from measured ones on average."}, "notes": ["Charges from +2 to 0 were calculated, in a supercell of 54 atoms whose images lie 11.0 Å apart. There, at one mean-value k-point, away from Γ, VASP relaxed nine defect structures with PBEsol, and then, with r²SCAN+rVV10, the best at each charge that the defect held. A relaxation stops, often at its first step in the second functional, once it is predicted to gain under 4 meV more in the first or 8 meV in the second, and that gain is counted. One that runs out of steps may have up to 50 meV left. The size correction (after Kumagai and Oba) uses a static permittivity of 12.5 to 16.3 by axis. Of three sites it is on the one that is lowest at a charge of +2, by 0.15 and 0.17 eV in PBEsol. Its other charges were started only there, and on another site its levels may differ. Of the five sites that Se has, only three were calculated.", "VASP then ran DD-RSH-CAM on four of the defect's structures and on the perfect cell, with the atoms held. Those are the states that were stable in r²SCAN or might become so, and the hybrid hasn't tested any other charge. The valence-band top is the perfect cell's highest level, moved by r²SCAN's step from its k-point to the true top, and the gap of 2.7 eV is DD-RSH-CAM's by our DFT code. DD-RSH-CAM's share of exact exchange falls from 100% at short range to 16% at long range, which is the inverse of the crystal's electronic permittivity, and is half way between at 0.4 Å.", "The remaining notes are on the crystal's structure and ground state.", "The gap in r²SCAN+rVV10 is typically 20 to 30% too narrow, by our tests."], "caution": "Some of these results are doubtful; see the notes after them.", "structure": {"cell": {"a": 3.889, "b": 18.713, "c": 12.404}, "sites": [["Sr", "4a", 0, 0.1156, 0], ["Sr", "4a", 0, 0.1231, 0.3794], ["Ga", "4a", 0, 0.4371, 0.2329], ["Al", "4a", 0, 0.2265, 0.6575], ["Se", "4a", 0, 0.0429, 0.6222], ["Se", "4a", 0, 0.2835, 0.0216], ["Se", "4a", 0, 0.3114, 0.2926], ["Se", "4a", 0, 0.3525, 0.687], ["Se", "4a", 0, 0.4956, 0.4007]], "relaxed_in": "r²SCAN+rVV10", "starting_structure": "a calculated one from the Alexandria database"}, "values": {"host_band_gap_eV": 2.65, "stable_charges": [2, 0], "further_charges_may_be_stable": true, "transition_levels": [{"charges": "+2/0", "above_valence_band_eV": 2.05, "below_conduction_band_eV": 0.6}]}, "ground_state": {"method": "r²SCAN+rVV10", "program": "our DFT code", "energy_above_hull_meV_per_atom": 67, "magnetic_order": "none"}, "notes_on_the_results": {"notes": ["As the Fermi level rises through the gap, the defect's charge seems to go from +2 to 0. (+2/0) lies 2.05 eV above the valence-band top and 0.60 eV below the conduction-band bottom. It takes more than one electron at once, but there the charge +1 lies 0.01 eV higher, so near that a negative U isn't shown. No negative state was found to be stable in the gap.", "Counting from the valence-band top, the study from r²SCAN+rVV10's energies, in HSE06's gap of 2.3 eV, has (+2/+1) at 1.60 eV; (+1/0) unsettled at 1.90 eV. That puts (+2/+1) 0.66 eV below HSE06's conduction-band bottom. That study's energy at a charge of +1 isn't plain r²SCAN's, whose self-interaction tends to spread a carrier. The trapped electron's energy is taken from its orbital, as calculated in the same structure without that carrier. Not all of that study's levels are settled.", "At a charge of +2, its 2 nearest Al (at first 2.58 Å away) move about 0.45 Å outwards. At a charge of 0, its 2 nearest Al (at first 2.58 Å away) move by up to 0.6 Å outwards and 0.4 Å inwards.", "With self-interaction taken out, the study in r²SCAN traps an electron 0.66 eV from the conduction-band bottom, at a charge of +1. Methods can differ by half an eV or more on such a carrier, even on one structure.", "No run was made at a negative charge, since the search stops where PBEsol shows no level of the defect's own for more electrons, so such a state isn't ruled out.", "The study in r²SCAN has these doubts, which the hybrid hasn't tested. A separate search, for the crystal's doping limits, found this defect lower, with a formation energy at the valence-band top of 4.00 eV at a charge of −1 and 6.30 eV at −2, though perhaps on another site. So a stable charge or a level may be missing or wrong here."]}, "run_times": {"this_property": ["Our DFT code, r²SCAN DFPT permittivity and Born charges with their ground state (18 atoms, 40 k-points, further k-points of its own for the field's response): 92 s on 16 vCPUs (AMD EPYC).", "Our DFT code, RPA@r²SCAN dielectric matrix at one q-point with its ground state (18 atoms, 3 k-points, 1,883 empty bands, 150 eV screening cutoff): 3.1 min on 16 vCPUs (Intel Xeon).", "Our DFT code, DD-RSH-CAM single point (18 atoms, 20 k-points): 4.3 min on 16 vCPUs (Intel Xeon).", "Our DFT code, DD-RSH-CAM's screened stand-in single point with band energies (18 atoms, 20 k-points, bands at 1 k-point): 2.2 min on 16 vCPUs (Intel Xeon).", "Our DFT code, r²SCAN single point, 2 runs (18 atoms): 13 s (20 k-points) and 39 s (80 k-points) on 4 vCPUs (AMD EPYC).", "Our DFT code, r²SCAN single point with band energies (18 atoms, 20 k-points, bands at 48 k-points): 17 s on 16 vCPUs (AMD EPYC).", "Our DFT code, r²SCAN single point with band energies, 2 runs (18 atoms): 20 s (20 k-points, bands at 8 k-points) and 31 s (81 k-points, bands at 4 k-points) on 4 vCPUs (AMD EPYC).", "Our DFT code, HSE06 single point with band energies (18 atoms, 20 k-points, bands at 1 k-point): 3.3 min on 16 vCPUs (AMD EPYC).", "Our DFT code, r²SCAN DFPT Γ-point phonons, permittivity and Born charges with their ground state (18 atoms, 40 k-points, further k-points of its own for the field's response): 2.8 min on 16 vCPUs (AMD EPYC).", "pydefect, finite-size charge corrections, 14 runs: 2 to 3 s each on 4 vCPUs, summing to 34 s.", "Its runs, timed or not, include those on the perfect crystal, and the semilocal search for the defect's structures."]}}